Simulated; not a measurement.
{"formula": "Ag2RuF6", "space_group": "P4_2/mnm", "property": "band gap and magnetic moments under pressure", "method": {"name": "r²SCAN, from cells of slightly less and more volume with the shape and atoms relaxed, at 0 K", "program": "dft", "known_error": "In our tests of r²SCAN on nine mostly stiff crystals without moments, the gap's dE/d ln V was on average 1.0 eV from the measured one and its dE/dP 7 meV per GPa, though a soft crystal's error per GPa can be many times that, and those tests say nothing of a magnet's slopes."}, "notes": ["The remaining notes are on the crystal's structure and ground state.", "r²SCAN can choose the wrong magnetic order, or give one to a crystal that really has none."], "caution": "Some of these results are doubtful; see the notes after them.", "values": {"gap_slope_with_pressure_meV_per_GPa": -24.7, "gap_slope_with_log_volume_eV": 1.23, "least_direct_gap_slope_with_log_volume_eV": 1.4, "log_moment_slope_with_log_volume": 0.02, "hydrostatic_bulk_modulus_GPa": 49.9}, "structure": {"cell": {"a": 5.153, "c": 10.57}, "sites": [["Ag", "4e", 0, 0, 0.3356], ["Ru", "2a", 0, 0, 0], ["F", "4f", 0.2596, 0.2596, 0], ["F", "8j", 0.3202, 0.3202, 0.3627]], "relaxed_in": "r²SCAN", "starting_structure": "a calculated one from the Open Quantum Materials Database"}, "ground_state": {"method": "r²SCAN", "program": "dft", "energy_above_hull_meV_per_atom": 0, "band_gap_eV": 0.54, "magnetic_order": "ferromagnetic", "kind_of_order_is_decided_in_this_method": false}, "notes_on_the_results": {"notes": ["With 2% less and more volume (steps of 0.02 in ln V), and the shape and atoms relaxed, in the same magnetic order, the pressure changes by +1.05 and −0.95 GPa, which is a bulk modulus of 49.9 GPa. Each 1% of volume changes a by 0.56% and c by −0.12%.", "The r²SCAN gap changes by −26 meV when squeezed and by +23 meV when stretched, so dE/d ln V is 1.23 eV and dE/dP is −24.7 meV per GPa.", "The least direct gap changes by −29 meV when squeezed and by +27 meV when stretched, so its dE/d ln V is 1.40 eV and its dE/dP is −28.0 meV per GPa.", "The integral of the spin density's size, which is 0.24 μB per atom, changes by −0.04% when squeezed and by +0.03% when stretched, so d ln m/d ln V is 0.02. The net moment doesn't change.", "Its elastic constants didn't settle whether the structure is mechanically stable, and these results are for it with its symmetry kept.", "The remaining notes are on the crystal's structure and ground state.", "The magnetic order is undecided, since the lowest states are too close to rank with confidence.", "The gap depends on the order: in r²SCAN and on the same k-points, another state, with opposed spins and no net moment, has a gap that is 0.09 eV wider.", "Without a U, the gap in r²SCAN of a compound with moments on an open d shell can be several times too narrow.", "The ground state leaves out spin–orbit coupling, which is strong on Ru, and can change or remove the moments, and with them the order and any gap."]}, "run_times": {"this_property": ["r²SCAN relaxation in a fixed cell, 7 runs (18 atoms, 128 k-points, spin-polarised): from 12 s to 38 s (both of those: 1 step) on 16 vCPUs, summing to 2.3 min.", "r²SCAN single point with band energies, 3 runs (18 atoms, 128 k-points, spin-polarised): from 11 s (bands at 18 k-points) to 13 s (bands at 19 k-points) on 16 vCPUs (AMD EPYC), summing to 36 s.", "Together these used 46 vCPU-minutes."]}}